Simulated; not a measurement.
{"formula": "WMo2", "space_group": "I4/mmm", "property": "relaxed structure and formation energy", "method": {"name": "r²SCAN", "program": "dft", "known_error": "On alloys and other crystals with few anions or none in our tests, it missed measured formation enthalpies by 0.05 eV per atom and volumes by 1.5% on average. Its competing phases and elements may have used any of our builds. Put on one zero, their energies agreed within 0.13 meV per atom in nine of ten, but about one magnetic run in fifty ended in another state."}, "notes": ["A learned potential took the relaxation's first steps, and DFT finished it. No distortion of lower symmetry was looked for, except any that an order of spins or orbitals brings, so the crystal may be unstable against one.", "The values with spin–orbit coupling rest on a further run, with no atom moved. All the others leave it out.", "The hull is built from a list of measured and predicted phases of these elements, in the same method. Most of those were relaxed by a learned potential and then loosely by DFT, which in a few left the potential's cell as it was.", "In our tests the cohesive energies of 22 transition metals missed by 0.4 eV per atom on average, and a compound carries its elements' errors in proportion.", "The states at the Fermi level are averaged over about 0.1 eV.", "The formation energy is relative to bcc W and bcc Mo."], "structure": {"cell": {"a": 3.156, "c": 9.473}, "sites": [["W", "2a", 0, 0, 0], ["Mo", "4e", 0, 0, 0.3332]], "relaxed_in": "r²SCAN", "before_relaxation": {"source": "a calculated one from the Alexandria database", "space_group": "I4/mmm", "cell": {"a": 3.175, "c": 9.508}, "sites": [["W", "2a", 0, 0, 0], ["Mo", "4e", 0, 0, 0.3333]]}}, "values": {"formation_energy_eV_per_atom": -0.003, "energy_above_hull_meV_per_atom": 2, "cohesive_energy_eV_per_atom": 6.41, "band_gap_eV": 0.0, "states_at_fermi_level_per_eV_per_atom": 0.5, "unenhanced_sommerfeld_coefficient_mJ_per_K2_per_mol_of_atoms": 1.17, "density_g_per_cm3": 13.22, "volume_Å3_per_atom": 15.73, "magnetic_order": "none", "formation_energy_with_spin_orbit_eV_per_atom": 0.004, "band_gap_with_spin_orbit_eV": 0.0, "states_at_fermi_level_with_spin_orbit_per_eV_per_atom": 0.49, "dimensions_of_bonding": 3, "is_polar": false, "nearest_neighbours_Å": {"Mo–Mo": 2.73, "W–Mo": 2.73}, "neighbours": {"W": "10 Mo (8 at 2.73 and 2 at 3.16 Å) and 4 W at 3.16 Å", "Mo": "9 Mo (4 at 2.73 and 5 at 3.16 Å) and 5 W (4 at 2.73 and 1 at 3.16 Å)"}, "lowest_mixture_of_other_formulas": [{"formula": "WMo", "space_group": "Pm-3m", "share_of_atoms": 0.667, "formation_energy_eV_per_atom": -0.008, "structure_is_from": "OQMD"}, {"formula": "Mo", "share_of_atoms": 0.333}], "energy_above_that_mixture_meV_per_atom": 2}, "notes_on_the_results": {"notes": ["Another structure of this formula, one from Alexandria in space group Cmcm, lies 5 meV per atom above the crystal, which counts as a tie, and has nearly the same volume.", "No lower state came from starting with parallel spins."]}, "run_times": {"relaxation_and_ground_state": ["The learned potential PET-MAD, first guess at the structure, which DFT may not use (3 atoms): 5 s on 4 vCPUs (AMD EPYC).", "r²SCAN single point, 4 runs (3 atoms): from 6 s (200 k-points, spin-polarised) to 13 s (800 k-points, spin-polarised, light settings) on 4 vCPUs (Intel Xeon), summing to 35 s.", "r²SCAN relaxation (3 atoms, 800 k-points, 6 steps): 11 s on 4 vCPUs (Intel Xeon).", "r²SCAN relaxation (3 atoms, 4,608 k-points, 5 steps): 8 s on 16 vCPUs (Intel Xeon).", "r²SCAN single point with band energies (3 atoms, 972 k-points, bands at 387 k-points): 9 s on 4 vCPUs (Intel Xeon).", "r²SCAN single point with density of states (3 atoms, 3,087 k-points): 15 s on 4 vCPUs (Intel Xeon).", "r²SCAN+SOC single point with density of states (3 atoms, 3,087 k-points): 14 s on 16 vCPUs (Intel Xeon).", "Together these used 11 vCPU-minutes."]}}